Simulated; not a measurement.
{"material": "amorphous Si₇₁Al₂₉ oxynitride with 40% N", "family": "silicate glasses and oxynitrides", "design": {"base": "Si", "second": "Al", "second_percent": 29, "third": null, "third_percent": 0, "fourth": null, "fourth_percent": 0, "nitrogen": 40}, "nominal_atomic_percent": {"Al": 11.39, "N": 24.29, "O": 36.43, "Si": 27.89}, "method": "One cell of this glass, which learned potentials quenched from the melt and DFT then relaxed. One cell's values scatter about the glass's. Springs kept the hot anions from pairing. So fast a quench leaves more disorder than a real glass has, and the composition may really crystallise or unmix. VASP then calculated the cells in r²SCAN+rVV10 at one k-point, without spin. A cell counts as relaxed if no force is over 0.15 eV/Å. A learned potential proposes how the ions follow a strain or a field, and directions in which it slides are pinned. That can leave one cell's modulus a fifth too high. The moduli are Voigt's averages, an upper bound. Neighbours are counted within 1.32 times the cation's usual distance to its three nearest anions, and their means are over the cations. The mean bond length averages each kind of bond's median. The formation energy is from the elements' crystals and molecules, whose runs had their own cutoff and k-meshes, with no correction. The electrons' responses are plain r²SCAN's. The spectrum is of independent electrons on a finer mesh, with the empty bands raised by HSE06's shift. Tauc's line is fitted where α is 30,000 to 200,000 per cm, and no gap is given where it ends well below the cells' lowest transitions. The index is at 633 nm, from ε∞ in a finite field, with that spectrum's dispersion.", "check_against_measurements": {"summary": "Against measurements on dense films and bulk glasses of oxides and oxynitrides, this method's mean error, and its root-mean-square error in a change, were: density 1% low and 5% (45 cases); Young's modulus 18% low and 21% (29 cases); index 1% high and 3% (34 cases); dielectric constant κ 3% low and 37% (76 cases); Tauc gap 13% low and 23% (31 cases, and 1 with no value). Over amorphous materials of all sorts, they were 1% high and 2% for 50 bond lengths, and 1% high and 13% for 53 coordination numbers. No formation energy or thermal conductivity was compared.", "properties": {"density": {"bar": "met", "least_change_taken_as_resolved": "12%"}, "Young's modulus": {"bar": "missed, with an error in a change of 21% (23% among films), against a bar of 11% and 64% for predicting no change", "least_change_taken_as_resolved": "26%"}, "refractive index": {"bar": "missed, with an error in a change of 4.1% among films, against a bar of 3.5% and 19% for predicting no change", "least_change_taken_as_resolved": "7%"}, "dielectric constant κ": {"bar": "missed, with an error in a change of 37% (45% among films), against a bar of 15% and 90% for predicting no change", "least_change_taken_as_resolved": "57%"}, "Tauc gap": {"bar": "missed, with an error in a change of 23%, against a bar of 9% and 39% for predicting no change", "least_change_taken_as_resolved": "26%"}, "mean bond length": {"bar": "missed, with an error in a change of 2.7% among films, against a bar of 2% and 22% for predicting no change", "least_change_taken_as_resolved": "4%"}, "mean coordination number": {"bar": "missed, with an error in a change of 13% (15% among films), against a bar of 10% and 69% for predicting no change", "least_change_taken_as_resolved": "17%"}}}, "atoms_in_the_cell": {"Al": 12, "N": 24, "O": 36, "Si": 27}, "density_g_per_cm3": 2.853, "youngs_modulus_gpa": 148.936, "mean_coordination": 4.077, "mean_bond_length_angstrom": 1.732, "formation_energy_ev_per_atom": -2.164, "bulk_modulus_gpa": 96.022, "shear_modulus_gpa": 59.983, "failures": [], "structure_from_the_learned_potential": {"cubic_cell_side_angstrom": 10.553, "positions_angstrom": {"Al": [[9.983, 7.13, 8.92], [1.912, 0.067, 6.58], [0.277, 9.889, 2.334], [3.363, 6.353, 5.512], [8.184, 5.058, 9.832], [9.783, 8.327, 6.046], [4.801, 7.173, 0.245], [3.722, 9.765, 9.254], [5.294, 0.205, 2.631], [8.056, 2.123, 8.886], [8.037, 3.099, 5.056], [7.038, 3.121, 0.683]], "N": [[4.195, 1.311, 1.764], [4.33, 1.086, 6.974], [10.306, 0.652, 3.529], [3.927, 4.05, 3.237], [6.662, 3.954, 9.671], [3.545, 7.734, 4.409], [5.471, 9.955, 8.719], [5.977, 7.269, 9.398], [10.384, 3.078, 1.52], [5.623, 7.382, 1.908], [6.362, 8.374, 4.089], [8.627, 9.325, 5.103], [0.133, 10.141, 6.363], [6.713, 7.965, 7.071], [1.276, 7.155, 9.065], [1.42, 0.756, 1.341], [3.06, 3.228, 0.8], [2.801, 0.025, 4.983], [3.194, 0.924, 9.619], [3.34, 8.302, 10.368], [9.613, 10.373, 0.916], [9.848, 6.513, 5.777], [2.026, 5.098, 4.99], [6.869, 10.014, 1.842]], "O": [[4.152, 5.288, 10.005], [9.04, 0.755, 8.348], [6.671, 1.831, 7.93], [2.337, 6.078, 0.907], [9.211, 6.58, 10.468], [5.632, 5.222, 7.693], [10.114, 5.737, 2.264], [3.985, 3.294, 8.505], [0.526, 7.948, 1.034], [1.495, 2.706, 3.57], [1.743, 7.087, 6.46], [1.905, 1.654, 7.356], [6.491, 10.373, 6.2], [8.814, 5.902, 8.277], [1.355, 8.93, 3.314], [8.712, 1.57, 5.489], [3.907, 7.014, 7.412], [8.23, 4.133, 6.449], [7.634, 1.499, 0.081], [0.253, 4.667, 7.043], [6.353, 3.293, 4.708], [9.532, 8.525, 7.899], [5.241, 0.924, 4.222], [8.921, 3.786, 3.693], [3.639, 2.84, 5.254], [8.19, 4.444, 1.133], [2.636, 9.283, 7.743], [0.45, 1.852, 9.758], [7.777, 9.334, 9.849], [0.562, 9.99, 9.251], [5.904, 3.286, 1.883], [8.564, 7.874, 2.154], [4.089, 9.399, 2.819], [9.235, 3.555, 9.497], [1.203, 4.379, 9.929], [4.823, 5.426, 5.31]], "Si": [[9.254, 5.246, 6.829], [2.546, 3.714, 4.208], [9.521, 0.28, 5.029], [0.524, 1.851, 2.584], [2.663, 4.687, 0.097], [4.07, 1.134, 5.281], [5.177, 4.313, 8.956], [7.009, 8.97, 5.588], [5.598, 6.828, 7.766], [2.952, 1.458, 0.646], [0.825, 5.737, 5.944], [0.311, 0.442, 10.526], [4.98, 4.005, 4.617], [6.62, 8.745, 8.831], [0.083, 3.275, 10.351], [4.858, 7.93, 3.374], [2.405, 7.661, 7.877], [9.73, 7.039, 1.41], [3.306, 1.838, 8.151], [2.802, 9.227, 3.947], [7.014, 8.391, 2.443], [7.941, 10.432, 0.565], [10.046, 10.144, 8.001], [5.837, 0.541, 7.489], [9.38, 4.268, 2.27], [4.338, 2.998, 1.97], [1.894, 7.461, 0.103]]}}, "structure_relaxed_by_dft": {"cubic_cell_side_angstrom": 10.51, "positions_angstrom": {"Al": [[9.921, 7.116, 8.899], [1.901, 0.067, 6.547], [0.257, 9.838, 2.317], [3.343, 6.339, 5.507], [8.118, 5.063, 9.813], [9.736, 8.284, 6.008], [4.783, 7.098, 0.224], [3.725, 9.727, 9.207], [5.28, 0.2, 2.609], [8.026, 2.142, 8.832], [8.006, 3.079, 5.059], [7.017, 3.096, 0.694]], "N": [[4.187, 1.307, 1.745], [4.307, 1.082, 6.943], [10.25, 0.653, 3.502], [3.913, 4.051, 3.217], [6.62, 3.933, 9.65], [3.515, 7.704, 4.387], [5.472, 9.915, 8.687], [5.977, 7.207, 9.347], [10.34, 3.073, 1.507], [5.599, 7.325, 1.891], [6.323, 8.327, 4.065], [8.59, 9.276, 5.049], [0.128, 10.09, 6.324], [6.691, 7.919, 7.026], [1.26, 7.121, 9.037], [1.416, 0.758, 1.331], [3.055, 3.226, 0.795], [2.784, 0.038, 4.947], [3.184, 0.923, 9.569], [3.343, 8.259, 10.297], [9.572, 10.335, 0.904], [9.788, 6.47, 5.764], [2.016, 5.079, 4.978], [6.839, 9.962, 1.823]], "O": [[4.132, 5.289, 9.961], [8.999, 0.759, 8.316], [6.639, 1.853, 7.877], [2.331, 6.067, 0.931], [9.177, 6.55, 10.449], [5.611, 5.169, 7.638], [10.096, 5.716, 2.29], [3.929, 3.304, 8.465], [0.529, 7.934, 1.039], [1.496, 2.69, 3.552], [1.729, 7.062, 6.439], [1.878, 1.658, 7.308], [6.471, 10.323, 6.18], [8.754, 5.89, 8.262], [1.324, 8.882, 3.309], [8.674, 1.552, 5.479], [3.894, 6.969, 7.376], [8.194, 4.079, 6.474], [7.606, 1.492, 0.07], [0.257, 4.636, 7.043], [6.329, 3.281, 4.705], [9.481, 8.488, 7.855], [5.236, 0.916, 4.201], [8.901, 3.76, 3.705], [3.633, 2.843, 5.234], [8.153, 4.441, 1.147], [2.642, 9.251, 7.696], [0.459, 1.858, 9.707], [7.77, 9.273, 9.8], [0.568, 9.951, 9.2], [5.904, 3.253, 1.916], [8.537, 7.844, 2.166], [4.061, 9.357, 2.788], [9.179, 3.556, 9.46], [1.195, 4.385, 9.881], [4.818, 5.439, 5.278]], "Si": [[9.208, 5.214, 6.828], [2.536, 3.706, 4.188], [9.482, 0.271, 4.998], [0.52, 1.842, 2.563], [2.645, 4.681, 0.106], [4.059, 1.133, 5.25], [5.152, 4.286, 8.916], [6.983, 8.925, 5.552], [5.592, 6.775, 7.712], [2.942, 1.457, 0.638], [0.814, 5.709, 5.93], [0.312, 0.446, 10.475], [4.968, 4.01, 4.597], [6.606, 8.691, 8.785], [0.075, 3.277, 10.297], [4.822, 7.88, 3.348], [2.398, 7.63, 7.863], [9.705, 7.011, 1.429], [3.276, 1.837, 8.107], [2.777, 9.193, 3.924], [6.979, 8.343, 2.429], [7.911, 10.384, 0.552], [10.002, 10.106, 7.955], [5.818, 0.548, 7.461], [9.347, 4.253, 2.281], [4.33, 2.988, 1.963], [1.891, 7.441, 0.106]]}}, "run_times": ["melt and quench on the learned potential PET-MAD-S 1.6 (with VASP's single points, to correct its pressure), 6 runs (97 to 102 atoms): 5,363 to 13,672 s each on 4 vCPUs (AMD EPYC, Intel Xeon).", "r²SCAN+rVV10 relaxation in VASP, 6 runs (97 to 102 atoms): 176 to 433 s each on 16 vCPUs (AMD EPYC, Intel Xeon).", "r²SCAN response to a field in VASP, 4 runs (97 to 102 atoms): 531 to 743 s each on 16 vCPUs (AMD EPYC, Intel Xeon).", "r²SCAN+rVV10 force constants in VASP, 4 runs (97 to 102 atoms): 479 to 1,398 s each on 16 vCPUs (AMD EPYC, Intel Xeon).", "r²SCAN+rVV10 elastic constants in VASP, 6 runs (97 to 102 atoms): 586 to 1,318 s each on 16 vCPUs (AMD EPYC, Intel Xeon).", "HSE06 levels in VASP, 4 runs (97 to 102 atoms): 90 to 137 s each on 16 vCPUs (AMD EPYC, Intel Xeon).", "r²SCAN optical spectrum in VASP, 4 runs (97 to 102 atoms): 376 to 514 s each on 16 vCPUs (AMD EPYC)."]}